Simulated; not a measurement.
{"formula": "ScMg2Zn3", "space_group": "P-3m1", "property": "relaxed structure and formation energy", "method": {"name": "r²SCAN", "program": "dft", "known_error": "On alloys and other crystals with few anions or none in our tests, it missed measured formation enthalpies by 0.05 eV per atom and volumes by 1.5% on average. Its competing phases and elements may have used any of our builds. Put on one zero, their energies agreed within 0.13 meV per atom in nine of ten, but about one magnetic run in fifty ended in another state."}, "notes": ["A learned potential took the relaxation's first steps, and DFT finished it. No distortion of lower symmetry was looked for, except any that an order of spins or orbitals brings, so the crystal may be unstable against one.", "The hull is built from a list of measured and predicted phases of these elements, in the same method. Most of those were relaxed by a learned potential and then loosely by DFT, which in a few left the potential's cell as it was.", "In our tests the cohesive energies of 22 transition metals missed by 0.4 eV per atom on average, and a compound carries its elements' errors in proportion.", "The states at the Fermi level are averaged over about 0.1 eV.", "A label such as Mg1 counts that element's sites, in the structure's order.", "The formation energy is relative to hcp Sc (ferromagnetic in r²SCAN, unlike the real metal; the moments lower that metal by about 40 meV per Sc atom), hcp Mg and hcp Zn.", "Our list of phases has no other structure of this formula, so none was compared."], "structure": {"cell": {"a": 4.608, "c": 11.396}, "sites": [["Sc", "2d", "1/3", "2/3", 0.1607], ["Mg", "1a", 0, 0, 0], ["Mg", "1b", 0, 0, 0.5], ["Mg", "2d", "1/3", "2/3", 0.6667], ["Zn", "2c", 0, 0, 0.2508], ["Zn", "2d", "1/3", "2/3", 0.4114], ["Zn", "2d", "1/3", "2/3", 0.915]], "relaxed_in": "r²SCAN", "before_relaxation": {"source": "a calculated one from the Alexandria database", "space_group": "P-3m1", "cell": {"a": 4.656, "c": 11.467}, "sites": [["Sc", "2d", "1/3", "2/3", 0.1609], ["Mg", "1a", 0, 0, 0], ["Mg", "1b", 0, 0, 0.5], ["Mg", "2d", "1/3", "2/3", 0.6672], ["Zn", "2c", 0, 0, 0.251], ["Zn", "2d", "1/3", "2/3", 0.411], ["Zn", "2d", "1/3", "2/3", 0.9147]]}}, "values": {"formation_energy_eV_per_atom": -0.238, "energy_above_hull_meV_per_atom": 23, "cohesive_energy_eV_per_atom": 2.22, "band_gap_eV": 0.0, "states_at_fermi_level_per_eV_per_atom": 0.33, "unenhanced_sommerfeld_coefficient_mJ_per_K2_per_mol_of_atoms": 0.77, "density_g_per_cm3": 4.59, "volume_Å3_per_atom": 17.46, "magnetic_order": "none", "dimensions_of_bonding": 3, "is_polar": false, "nearest_neighbours_Å": {"Sc–Zn": 2.8, "Mg–Zn": 2.81}, "neighbours": {"Sc": "8 Zn (4 at 2.80, 3 at 2.85 and 1 at 2.86 Å) and 6 Mg (3 at 3.23 and 3 at 3.31 Å)", "Mg1": "8 Zn (6 at 2.83 and 2 at 2.86 Å) and 6 Sc at 3.23 Å", "Mg2": "8 Zn (2 at 2.84 and 6 at 2.85 Å) and 6 Mg at 3.27 Å", "Mg3": "8 Zn at 2.81 to 2.91 Å, 3 Mg at 3.27 Å and 3 Sc at 3.31 Å", "Zn1": "5 Mg (3 at 2.82, 1 at 2.84 and 1 at 2.86 Å), 3 Sc at 2.85 Å and 6 Zn (3 at 3.23 and 3 at 3.26 Å)", "Zn2": "7 Mg (3 at 2.81, 3 at 2.85 and 1 at 2.91 Å), 1 Sc at 2.86 Å and 6 Zn (3 at 3.23 and 3 at 3.34 Å)", "Zn3": "4 Sc at 2.80 Å, 4 Mg at 2.83 Å and 6 Zn (3 at 3.26 and 3 at 3.29 Å)"}, "lowest_mixture_of_other_formulas": [{"formula": "ScMgZn2", "space_group": "Fm-3m", "share_of_atoms": 0.667, "formation_energy_eV_per_atom": -0.33, "structure_is_from": "the Materials Project"}, {"formula": "MgZn2", "space_group": "P6_3/mmc", "share_of_atoms": 0.25, "formation_energy_eV_per_atom": -0.165, "structure_is_from": "the Materials Project"}, {"formula": "Mg", "share_of_atoms": 0.083}], "energy_above_that_mixture_meV_per_atom": 23}, "notes_on_the_results": {"notes": ["No lower state came from starting with parallel or opposed spins."]}, "run_times": {"relaxation_and_ground_state": ["The learned potential PET-MAD, first guess at the structure, which DFT may not use (12 atoms): 10 s on 4 vCPUs (AMD EPYC).", "r²SCAN single point, 7 runs (12 atoms): from 8 s (50 k-points, spin-polarised) to 17 s (192 k-points, spin-polarised, light settings) on 4 vCPUs (AMD EPYC), summing to 78 s.", "r²SCAN single point, 5 runs: from 9 s (12 atoms, 605 k-points) to 19 s (24 atoms, 128 k-points, spin-polarised, light settings) on 16 vCPUs (AMD EPYC), summing to 68 s.", "r²SCAN relaxation (12 atoms, 243 k-points, 4 steps): 10 s on 16 vCPUs (AMD EPYC).", "r²SCAN single point with band energies (12 atoms, 243 k-points, bands at 139 k-points): 11 s on 16 vCPUs (AMD EPYC).", "Together these used 30 vCPU-minutes."]}}